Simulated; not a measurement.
{"formula": "SrFe(SeO4)2", "space_group": "P-1", "property": "magnetic ground state among collinear orders", "method": {"name": "r²SCAN+U (U = 2.5 eV on Fe)", "program": "dft", "known_error": "On oxides and halides with a U in our tests, it told rightly whether a magnet has a net moment or is an antiferromagnet in 158 of 184, missed measured ordered moments by 0.3 μB on average, and gave an order to 10 of 11 that really have none. Its competing phases and elements may have used any of our builds. Put on one zero, their energies agreed within 0.13 meV per atom in nine of ten, but about one magnetic run in fifty ended in another state."}, "notes": ["The moments are spins alone, and a site's is that within a sphere whose radius is about 0.4 of its atom's shortest bond.", "The crystal's structure is within 0.1 Å of space group R-3.", "In our tests on oxides, the gap in r²SCAN with a U missed measured ones by 0.5 eV on average, and was about as often too wide as too narrow.", "With a U, an order of the d orbitals can distort a crystal far more than it really does."], "caution": "Some of these results are doubtful; see the notes after them.", "structure": {"cell": {"a": 4.957, "b": 4.975, "c": 7.823, "alpha": 90.37, "beta": 108.38, "gamma": 119.61}, "sites": [["Sr", "1a", 0, 0, 0], ["Fe", "1g", 0, 0.5, 0.5], ["Se", "2i", 0.4935, 0.2455, 0.7399], ["O", "2i", 0.1308, 0.2218, 0.6763], ["O", "2i", 0.231, 0.457, 0.3227], ["O", "2i", 0.356, 0.6791, 0.0336], ["O", "2i", 0.4562, 0.9088, 0.6753]], "relaxed_in": "r²SCAN+U (U = 2.5 eV on Fe)", "starting_structure": "a calculated one from the Alexandria database"}, "values": {"magnetic_order": "ferromagnetic", "kind_of_order_is_decided_in_this_method": false, "net_moment_μB_per_formula_unit": 4.0, "magnetisation_T": 0.3, "site_moments_μB": {"Fe": 3.51}, "list_of_orders": [{"order": "parallel spins", "energy_meV_per_magnetic_atom": 0}, {"order": "spins opposed in none of the Fe–Fe pairs at 4.96 Å, none at 4.97 Å and all at 7.82 Å", "energy_meV_per_magnetic_atom": 0.0}, {"order": "spins opposed in all of the Fe–Fe pairs at 4.96 Å, none at 4.97 Å and all at 7.82 Å", "energy_meV_per_magnetic_atom": 0.2}, {"order": "spins opposed in all of the Fe–Fe pairs at 4.96 Å, none at 4.97 Å and none at 7.82 Å", "energy_meV_per_magnetic_atom": 0.2}]}, "ground_state": {"method": "r²SCAN+U", "program": "dft", "energy_above_hull_meV_per_atom": 94}, "notes_on_the_results": {"notes": ["By their coarse meshes of k-points, the list's energies can be several meV off.", "The lowest orders that were compared lie within 1 meV per magnetic atom of each other, so in this method the crystal would order only below about 10 K, if at all, unless other pairs of spins couple more strongly.", "The crystal's relaxation began in space group R-3 with 12 atoms in the primitive cell, and didn't keep that symmetry.", "The magnetic order is undecided, since the lowest states are too close to rank with confidence. One of them has opposed spins and no net moment, and the values are for another.", "This is the lowest state found from nine collinear starts. The list's distances and energies, per Fe, are from rougher runs with fewer k-points, on the structure relaxed from parallel spins. With the full k-points, and relaxed only where that promised a gain, the best other state lies within 0.1 meV per Fe of it. The gap depends on the order: in r²SCAN+U and on the same k-points, another state, with opposed spins and no net moment, has a gap that is 0.07 eV wider. In the rougher runs, an opposed order at +0.6 meV per Fe has a gap in r²SCAN+U that is 0.13 eV wider than parallel spins'. The list leaves out further states, from +0.6 up.", "The electrons with a U may settle in several states, and this is the lowest that a search found in this cell. The orbitals with a U have less symmetry than the starting structure, and the atoms were free to follow. A run that starts from free atoms' orbitals, with high parallel spins, ends instead in a metal. That lies 64 meV per atom above the lowest state that a search of the orbitals finds, with both on a starting guess that a learned potential had relaxed and DFT hadn't."]}}